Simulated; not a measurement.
{"formula": "MnRh2TeO8", "space_group": "P2/m", "property": "lattice thermal conductivity", "of": {"temperature_K": 300}, "method": {"name": "harmonic phonons by finite displacements in r²SCAN+U", "program": "Our DFT code for the forces and phonopy 4.13 for the interpolation, with our own scripts for the force constants and sums", "known_error": "In our tests of r²SCAN, 11 of 136 crystals with a measured structure had an imaginary mode, and in 7 crystals whose lowest mode was at 20i to 73i cm⁻¹, VASP's lay within 9 cm⁻¹ of it."}, "notes": ["The electrons are smeared by 0.15 eV, which weakens any anomaly that comes from the Fermi surface.", "r²SCAN can invent an imaginary mode in a magnetic metal: in our test it gave a stable ferromagnet (hcp Co) a large one, in two programs.", "The k-points can move a metal's low modes far: in our tests a denser mesh raised one by half in one metal, and made a large imaginary one real in another.", "Wavevectors q are in the reciprocal axes of the conventional cell.", "The values leave out spin–orbit coupling.", "The remaining notes are on the crystal's structure and ground state.", "r²SCAN+U can choose the wrong magnetic order, or give one to a crystal that really has none."], "caution": "The crystal's structure or ground state is in some doubt; see the notes after the results.", "values": {"conductivity_W_per_m_K": null}, "structure": {"cell": {"a": 4.478, "b": 6.205, "c": 4.593, "beta": 91.01}, "sites": [["Mn", "1a", 0, 0, 0], ["Rh", "2l", 0.5, 0.2461, 0.5], ["Te", "1b", 0, 0.5, 0], ["O", "2m", 0.2802, 0, 0.3251], ["O", "2n", 0.2787, 0.5, 0.3257], ["O", "4o", 0.2113, 0.2582, 0.8291]], "relaxed_in": "r²SCAN+U (U = 1.7 eV on Mn)", "starting_structure": "a calculated one from the Alexandria database"}, "ground_state": {"method": "r²SCAN+U", "program": "our DFT code", "energy_above_hull_meV_per_atom": 38, "magnetic_order": "ferromagnetic", "kind_of_order_is_decided_in_this_method": false}, "notes_on_the_results": {"notes": ["No conductivity was calculated, since the Boltzmann equation needs every phonon to be real.", "There are imaginary modes at 1 of the 8 wavevectors that were calculated. The lowest calculated mode is 60i cm⁻¹ at q = (0, 1/2, 1/2). It has 87% of its kinetic energy on O. O moves furthest. So the crystal, as calculated, would distort at 0 K, unless zero-point motion prevents it. Heat can make such a structure stable, which harmonic phonons can't show.", "The remaining notes are on the crystal's structure and ground state.", "The crystal comes out as a metal with its U, which suits insulators: a U favours moments, and an order of charges or orbitals that would open a gap can be missed."]}, "run_times": {"this_property": ["Our DFT code, r²SCAN+U single point, 112 runs (spin-polarised): from 21 s (12 atoms, 512 k-points) to 4.2 min (24 atoms, 600 k-points) on 16 vCPUs, summing to 2.5 h.", "phonopy, phonon spectrum and thermal properties from given force constants (12 atoms): 2 s on 4 vCPUs (AMD EPYC).", "phonopy, phonon density of states from given force constants (12 atoms): 1 s on 4 vCPUs (AMD EPYC).", "Together these used 40 vCPU-hours."]}}